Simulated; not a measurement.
{"formula": "Ta3RuRh2", "space_group": "P4/mmm", "property": "optical response and colour of a metal", "method": {"name": "r²SCAN", "program": "dft", "known_error": "In our tests on 21 metals, its reflectance near 633 nm missed the measured one by 4 percentage points in the median, but by 19 to 28 in copper, TiN and AuAl₂, and in an earlier test by 38 in VN."}, "notes": ["The spectrum is that of independent particles, without local fields or spin–orbit coupling. The free electrons' damping isn't calculated, but taken as 0.1 eV. The transitions between bands are smeared by 0.1 eV, and their lifetimes, which would smooth peaks and dips, are left out.", "A reflectance is a flat surface's at normal incidence, and the colour is that of its mirror reflection in daylight. They and ε are means over polarisations. The film is free-standing and has that mean ε, and the sunlight is AM1.5G. The sphere is far smaller than the wavelength, and a value for a range is a mean over photon energy. The dip is the lowest clear local minimum from 390 to 750 nm, and its place is only rough.", "The lowest plasmon is taken as the first energy at which ε₁ rises through zero with an ε₂ under 2, or under 5 if that zero is sharp. The strongest peak of energy loss can lie far higher. Over 8 eV ε₁ often grazes zero, so the plasmon can be many eV wide, and another zero could have counted. Its energy hasn't been tested against measurement."], "structure": {"cell": {"a": 2.921, "c": 11.047}, "sites": [["Ta", "1a", 0, 0, 0], ["Ta", "2g", 0, 0, 0.3394], ["Ru", "1d", 0.5, 0.5, 0.5], ["Rh", "2h", 0.5, 0.5, 0.1704]], "relaxed_in": "r²SCAN", "starting_structure": "a calculated one from the Alexandria database"}, "values": {"unscreened_plasma_energy_of_free_electrons_eV": 6.14, "least_unscreened_plasma_energy_over_polarisations_eV": 5.15, "polarisation_of_plasmon_and_onset": "across c", "lowest_plasmon_eV": 9.98, "interband_onset_eV": null, "reflectance_percent": {"450 nm": 55, "550 nm": 54, "633 nm": 53, "650 nm": 52}, "permittivity_at_633_nm": {"ε1": 7.0, "ε2": 24}, "dip_in_reflectance": {"wavelength_nm": 720, "reflectance_percent": 51}, "interband_ε2": {"0.5 eV": 85, "0.75 eV": 38, "1 eV": 21, "1.25 eV": 17, "1.5 eV": 19, "2 eV": 25, "3 eV": 24, "5 eV": 12}, "colour_CIELAB": {"L*": 79, "a*": -1, "b*": -1, "C*": 1}, "sunlight_absorbed_by_an_opaque_piece_percent": 38, "daylight_through_a_10_nm_film_percent": 17, "width_of_hyperbolic_range_eV": 0.0, "absorption_of_a_small_sphere_in_water_um2_per_um3": {"400 to 700 nm": 9.9, "700 to 1350 nm": 5.9}, "mean_interband_ε2_from_800_to_2500_nm": 31}, "ground_state": {"method": "r²SCAN", "program": "dft", "energy_above_hull_meV_per_atom": 75, "magnetic_order": "none"}, "notes_on_the_results": {"notes": ["The free electrons' plasma energy is 6.14 eV (6.6 across c and 5.1 along c). The plasmon is given for light polarised across c, where the crystal conducts best. That polarisation's ε₁ first rises through zero at 1.48 eV, but with an ε₂ of 23 that is too damped to count as a plasmon. The lowest zero that is sharp, or has little loss, is the plasmon at 9.98 eV.", "Up to 8 eV, the mean ε₂ of the transitions between bands has a local peak of 25 at 2.2 eV. For light polarised across c, the ε₂ of the transitions between bands is already over 1 at 0.3 eV, the lowest energy that is looked at, so no onset is given. A clear window, in which it stays under 1 just above the plasmon, is looked for only where the plasmon lies under 5 eV.", "At 633 nm, by axis, ε is 7.1 + 29i across c and 6.8 + 16i along c. Depending on the polarisation, it reflects 56% across c and 46% along c, a contrast of 11 points by the unrounded values.", "The absorption of a small sphere of it in water has no strong, clear peak between 0.5 and 5 eV, but rises to 44 μm² per μm³ by 5 eV. The sphere's plasmon needs ε₁ near −3.5 and a small ε₂.", "From 2.82 eV to 4.55 eV, ε₁ is negative for one polarisation and positive for another, and that is the widest of several such stretches. But to count as hyperbolic it has to be larger in size than ε₂ in both, and no such range is 0.05 eV wide. Within that stretch it comes nearest at 4.00 eV, where ε is −3.6 + 14i across c and 4.3 + 17i along c."]}, "run_times": {"this_property": ["r²SCAN single point with independent-particle optics (6 atoms, 676 k-points, 338-point k-mesh for the optics, 106 bands, k·p interpolation between the k-points): 55 s on 4 vCPUs (Intel Xeon)."]}}